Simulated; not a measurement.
{"formula": "C24H20AlCl4P", "space_group": "I-4", "property": "effective masses", "method": {"name": "r²SCAN+rVV10 without spin–orbit coupling or phonons, as the bare bands' conductivity masses, averaged over each edge's carriers at 300 K", "program": "The DFT code and BoltzTraP2 26.3.1"}, "notes": ["A carrier's mass is the harmonic mean over directions.", "The distance to the next band is the least at one k-point, among the states within 0.1 eV of the edge.", "Values are capped at 50 mₑ. A heavier mass is only rough, and the interpolation's noise can make it far too light.", "Coordinates of k are in the reciprocal axes of the conventional cell.", "The remaining notes are on the crystal's structure and ground state.", "In a crystal of molecules, the gap in r²SCAN+rVV10 was typically 35 to 45% narrower than by G₀W₀ in our tests."], "structure": {"cell": {"a": 12.92, "c": 6.774}, "sites": [["Al", "2a", 0, 0, 0], ["C", "8g", 0.0057, 0.273, 0.659], ["C", "8g", 0.0253, 0.6465, 0.5376], ["C", "8g", 0.0457, 0.3977, 0.4057], ["C", "8g", 0.1077, 0.238, 0.6527], ["C", "8g", 0.1364, 0.6481, 0.0985], ["C", "8g", 0.1788, 0.2839, 0.5265], ["P", "2c", 0, 0.5, 0.25], ["H", "8g", 0.0493, 0.7631, 0.7578], ["H", "8g", 0.1042, 0.6179, 0.5452], ["H", "8g", 0.1, 0.7039, 0.1956], ["H", "8g", 0.1307, 0.174, 0.7464], ["H", "8g", 0.2416, 0.7587, 0.9749], ["Cl", "8g", 0.0406, 0.1323, 0.1753]], "relaxed_in": "r²SCAN+rVV10", "starting_structure": "a measured one from the Crystallography Open Database"}, "values": {"electron_mass_mₑ": 7.6, "electron_masses_by_direction_mₑ": {"in the ab plane": "over 50", "along c": 2.6}, "electron_density_of_states_mass_mₑ": 8.5, "effective_density_of_conduction_states_at_300_K_per_cm3": 6.2e+20, "conduction_bottom_at": "near k = (0, 0, 0.5)", "distance_to_the_next_conduction_band_eV": 0.31, "hole_mass_mₑ": 8.3, "hole_masses_by_direction_mₑ": {"in the ab plane": 16, "along c": 4.2}, "hole_density_of_states_mass_mₑ": 9.8, "effective_density_of_valence_states_at_300_K_per_cm3": 7.7e+20, "valence_top_at": "near k = (0.33, 0.33, 0)", "distance_to_the_next_valence_band_eV": 0.0}, "ground_state": {"method": "r²SCAN+rVV10", "program": "dft", "energy_above_hull_meV_per_atom": 134, "magnetic_order": "none"}, "notes_on_the_results": {"notes": ["Electrons, whose edge lies at a point near k = (0, 0, 0.5): 150 mₑ in the ab plane and 2.62 along c, with a harmonic mean of 7.60. Their density-of-states mass, with all bands and valleys, is 8.51 mₑ. At the edge's own wavevector, the next band lies 0.46 eV higher. Among the states within 0.1 eV of the edge, that vertical distance falls to about 0.31 eV."], "on_the_method": {"known_error": "We have no test on crystals of molecules or on bands as narrow as its electrons' and holes', whose masses depend strongly on the functional, and whose real carriers often hop as small polarons."}}, "run_times": {"this_property": ["r²SCAN+rVV10 single point with band energies, 6 runs (50 atoms, 24 k-points): from 11 s (bands at 18 k-points) to 76 s (bands at 320 k-points) on 16 vCPUs (AMD EPYC), summing to 3.9 min.", "BoltzTraP2, band interpolation and Boltzmann transport (50 atoms, 13 bands, 144 irreducible k-points): 4 s on 4 vCPUs (Intel Xeon).", "Together these used 63 vCPU-minutes."]}}